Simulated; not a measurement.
{"formula": "Na8OI3Br3", "space_group": "R-3m", "property": "spin–orbit splittings at the band edges", "method": {"name": "r²SCAN with spin–orbit coupling", "program": "dft", "known_error": "In our tests on 11 semiconductors with no atom heavier than tellurium, r²SCAN's split-off energies were typically 5% under the measured ones (in Carrier and Wei, arXiv:cond-mat/0403409), while its gaps are usually too narrow, and its spin splittings have had only one test against measurement (Sakano et al., arXiv:1205.3005)."}, "notes": ["The bands, and so the gap, were made self-consistent with spin–orbit coupling, with no atom moved.", "The crystal has an inversion, which with time reversal keeps every level twofold, so no band's spins are split.", "The remaining notes are on the crystal's structure and ground state.", "The gap in r²SCAN+rVV10 is typically 20 to 30% too narrow, by our tests."], "values": {"r²SCAN_gap_without_the_coupling_eV": 3.19, "r²SCAN_gap_with_the_coupling_eV": 3.17, "valence_top_at": "Γ", "conduction_bottom_at": "Γ", "valence_spin_splitting_meV": 0, "valence_spin_splitting_coefficient_α_eV_Å": 0, "conduction_spin_splitting_meV": 0, "conduction_spin_splitting_coefficient_α_eV_Å": 0}, "structure": {"cell": {"a": 8.428, "c": 21.363}, "sites": [["Na", "6c", 0, 0, 0.2577], ["Na", "18h", 0.1306, 0.8694, 0.0608], ["O", "3a", 0, 0, 0], ["I", "9d", 0.5, 0, 0.5], ["Br", "9e", 0.5, 0, 0]], "relaxed_in": "r²SCAN+rVV10", "starting_structure": "a calculated one from the Alexandria database"}, "ground_state": {"method": "r²SCAN+rVV10", "program": "dft", "energy_above_hull_meV_per_atom": 54, "magnetic_order": "none"}, "notes_on_the_results": {"notes": ["Without the coupling, the valence edge at Γ has three levels within 88 meV. With it, the second pair of levels there lies 87 meV lower than the first, and the third 117 meV lower. The closest fit to one threefold level has a split-off energy of 43 meV. That doesn't count as a value, since unrelated levels can fit so small an energy by chance.", "Without the coupling, the conduction edge isn't a threefold level that lies clear of the other bands, so it gets no split-off energy."]}, "run_times": {"this_property": ["r²SCAN single point, 2 runs (15 atoms): 9 s (3×3×3 k-mesh) and 18 s (108 k-points) on 4 vCPUs (Intel Xeon).", "r²SCAN single point with band energies (15 atoms, 3×3×3 k-mesh, bands at 35 k-points): 10 s on 16 vCPUs (Intel Xeon).", "r²SCAN single point with band energies (15 atoms, 3×3×3 k-mesh, bands at 3 k-points): 11 s on 4 vCPUs (Intel Xeon).", "r²SCAN+SOC single point with band energies (15 atoms, 3×3×3 k-mesh, with a search for the band edges over many further k-points): 17 s on 16 vCPUs (Intel Xeon).", "Together these used 9.7 vCPU-minutes."]}}